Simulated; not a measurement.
{"formula": "SrZnPF", "space_group": "P4/nmm", "property": "lattice thermal conductivity", "of": {"temperature_K": 300}, "method": {"name": "the phonons' Boltzmann equation with three-phonon, four-phonon and isotope scattering, and wave-like tunnelling between branches, on forces from r²SCAN", "program": "The DFT code, phono3py 4.13 and FourPhonon 1.3, with our own scripts for the force constants", "known_error": "In our test of r²SCAN near 300 K on 44 crystals that are bonded in three dimensions, it lay typically 13% above single crystals' measured values and 50% above polycrystals', and one in ten was off by a factor of 2."}, "notes": ["The conductivity is a mean over directions, for the perfect lattice as it is at 0 K, whether or not that survives to this temperature.", "The force constants were fitted to the forces in 90 randomly displaced supercells, with Born charges found by perturbation theory with r²SCAN.", "The strongest bonds set the cubic forces' share, which says little of a loosely held atom.", "The carriers' medians are weighted by the heat that each mode carries, and that of the free path needn't be the product of the other two. These medians follow whichever modes still carry the heat, so more scattering can raise them.", "Branches are counted from the lowest at each wavevector.", "The phonons' mesh has 1,183 wavevectors, and a listed mode's share of the heat is that of all its equivalent wavevectors together. The modes nearest Γ also stand for the longer waves that the mesh misses, so their shares, and those of the lowest frequencies, depend on the mesh.", "Tunnelling between branches is in the conductivity, and is left out of the shares of the heat and of the medians.", "The grains' walls are taken to scatter every phonon. The values by axis within one grain have the bulk crystal's tunnelling.", "Wavevectors q are in the reciprocal axes of the conventional cell.", "The remaining notes are on the crystal's structure and ground state.", "The gap in r²SCAN is typically 20 to 30% too narrow, by our tests."], "structure": {"origin_choice": 2, "cell": {"a": 4.013, "c": 9.014}, "sites": [["Sr", "2c", 0.25, 0.25, 0.3412], ["Zn", "2a", 0.75, 0.25, 0], ["P", "2c", 0.25, 0.25, 0.8392], ["F", "2b", 0.75, 0.25, 0.5]], "relaxed_in": "r²SCAN", "starting_structure": "a measured one from the Crystallography Open Database"}, "values": {"conductivity_W_per_m_K": 6.0, "conductivity_by_axis_W_per_m_K": {"a": 6.8, "b": 6.8, "c": 4.5}, "isotopically_pure_conductivity_W_per_m_K": 6.1, "conductivity_in_100_nm_grains_W_per_m_K": 4.1, "conductivity_by_axis_within_one_100_nm_grain_W_per_m_K": {"a": 4.8, "b": 4.8, "c": 2.6}, "frequency_below_which_heat_is_carried_in_100_nm_grains_cm-1": {"50%": 76, "90%": 164}, "percent_of_heat_by_the_lowest_three_branches_in_100_nm_grains": 59, "lattice_thermal_diffusivity_mm2_per_s": 2.9, "isochoric_heat_capacity_MJ_per_m3_K": 2.1, "heat_carriers": {"median_free_path_nm": 31, "median_speed_km_per_s": 2.5, "median_lifetime_ps": 10, "percent_of_heat_capacity_that_carries_half_the_heat": 1.5}, "frequency_below_which_heat_is_carried_cm-1": {"50%": 63, "90%": 132}, "percent_of_heat_by_frequency_cm-1": {"0 to 25": 12, "25 to 50": 26, "50 to 75": 24, "75 to 100": 18, "100 to 125": 9, "125 to 150": 3, "150 to 175": 2, "175 to 200": 0, "200 to 225": 0, "225 to 250": 2, "over 250": 4}, "percent_of_heat_by_branch": {"1": 22, "2": 19, "3": 28, "4": 4, "5": 7, "6": 6, "7 to 24": 14}, "modes_that_carry_the_most_heat": [{"branch": 3, "at": "q = (0, 0, 1/7)", "equivalent_wavevectors": 2, "frequency_cm-1": 23, "speed_km_per_s": 4.3, "lifetime_ps": 190, "percent_of_heat": 4.4}, {"branch": 3, "at": "q = (1/13, 0, 0)", "equivalent_wavevectors": 4, "frequency_cm-1": 35, "speed_km_per_s": 5.4, "lifetime_ps": 42, "percent_of_heat": 4.0}, {"branch": 3, "at": "q = (1/13, 0, 1/7)", "equivalent_wavevectors": 8, "frequency_cm-1": 42, "speed_km_per_s": 5.0, "lifetime_ps": 23, "percent_of_heat": 3.1}, {"branch": 2, "at": "q = (1/13, 0, 1/7)", "equivalent_wavevectors": 8, "frequency_cm-1": 23, "speed_km_per_s": 2.6, "lifetime_ps": 75, "percent_of_heat": 2.7}, {"branch": 3, "at": "q = (1/13, 1/13, 0)", "equivalent_wavevectors": 4, "frequency_cm-1": 44, "speed_km_per_s": 4.7, "lifetime_ps": 39, "percent_of_heat": 2.5}, {"branch": 1, "at": "q = (1/13, 0, 0)", "equivalent_wavevectors": 4, "frequency_cm-1": 15, "speed_km_per_s": 2.4, "lifetime_ps": 100, "percent_of_heat": 2.0}, {"branch": 3, "at": "q = (1/13, 1/13, 1/7)", "equivalent_wavevectors": 8, "frequency_cm-1": 50, "speed_km_per_s": 4.6, "lifetime_ps": 19, "percent_of_heat": 1.9}, {"branch": 3, "at": "q = (2/13, 1/13, 1/7)", "equivalent_wavevectors": 16, "frequency_cm-1": 74, "speed_km_per_s": 4.2, "lifetime_ps": 10, "percent_of_heat": 1.5}], "heat_capacity_weighted_anharmonic_linewidth_percent_of_frequency": 2.1, "cubic_forces_at_classical_thermal_displacements_percent_of_harmonic": 21, "four_phonon_percent_of_heat_carrying_phonons_scattering": 8, "tunnelling_percent_of_conductivity": 3}, "ground_state": {"method": "r²SCAN", "program": "dft", "energy_above_hull_meV_per_atom": 0, "magnetic_order": "none"}, "notes_on_the_results": {"notes": ["The conductivity would be 9% higher without four-phonon scattering, and 3% lower in the relaxation-time approximation.", "Our own correction for the longest sound waves, which phono3py's mesh samples poorly, gives 10% of the conductivity.", "Tunnelling isn't calculated again for the mean values without four-phonon scattering, with one isotope of each element and in grains, but is held at 0.21 W/(m K).", "By the fitted force constants, the lowest optical mode at Γ is 76 cm⁻¹, moving the atoms mostly perpendicular to c, with 48% of its kinetic energy on Zn and 38% on Sr; and the lowest mode of the waves that double the cell, at Z, is 50 cm⁻¹, moving the atoms mostly perpendicular to c, with 74% of its kinetic energy on Zn and 21% on P.", "A separate calculation of its harmonic spectrum, by frozen waves, found no imaginary mode at its own wavevectors."]}, "run_times": {"this_property": ["Drawing of randomly displaced supercells: 1 s on 4 vCPUs (AMD EPYC).", "r²SCAN single point, 82 runs: from 8 s (24 atoms, 12 k-points) to 28 s (40 atoms, 2×2×2 k-mesh) on 4 vCPUs (AMD EPYC), summing to 27 min.", "r²SCAN single point, 12 runs: from 10 s (40 atoms, 12 k-points) to 25 s (40 atoms, 3×3×3 k-mesh) on 16 vCPUs (AMD EPYC), summing to 2.7 min.", "r²SCAN DFPT permittivity and Born charges with their ground state (8 atoms, 144 k-points, 1,152-point k-mesh for the density and further k-points of its own for the field's response): 35 s on 16 vCPUs (AMD EPYC).", "phono3py and FourPhonon, phonon Boltzmann transport with three-phonon scattering and randomly sampled four-phonon processes, after a fit of force constants to given forces (8 atoms, 1,183 three-phonon q-points): 2.1 min on 16 vCPUs (AMD EPYC).", "Together these used 3.3 vCPU-hours."]}}